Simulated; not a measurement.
{"formula": "VS2Br2", "space_group": "P-1", "property": "refractive index and optical absorption", "method": {"name": "r²SCAN+rVV10 by independent particles, moved to HSE06's gap, without excitons, local fields, phonons or spin–orbit coupling", "program": "dft", "known_error": "We have no test on magnets, and in our tests on 54 other crystals with direct gaps over 1.2 eV, it missed the refractive index measured below the gap by 3% on average."}, "notes": ["In a magnet one shift for all transitions is crude, and those within an ion's own shell, which colour many such crystals, are missing. Local fields would lower the index and the absorption most for light polarised perpendicular to its layers. In our tests on four layered semiconductors, that index less the one within the layers was 0.2 to 0.6 too high, so a large birefringence may be half the real one, and a small one many times too small or of the wrong sign.", "The onsets share the error of HSE06's gap. In our tests on 44 magnetic insulators of 3d metals, HSE06 missed the measured gap, mostly an edge of absorption, by 0.7 eV on average, and was usually too wide.", "Coordinates of k are in the reciprocal axes of the conventional cell.", "The remaining notes are on the crystal's structure and ground state.", "Without a U, the gap in r²SCAN+rVV10 of a compound with moments on an open d shell can be several times too narrow.", "r²SCAN+rVV10 can choose the wrong magnetic order, or give one to a crystal that really has none."], "values": {"refractive_index_at_long_wavelengths": 2.46, "electronic_permittivity": 6.04, "refractive_index_at_589_nm": 2.65, "refractive_index_at_589_nm_by_polarisation": {"nearly perpendicular to the ab plane": 2.5, "at 28° from b": 2.68, "at 59° from a": 2.77}, "birefringence_at_long_wavelengths": 0.195, "birefringence_at_589_nm": 0.275, "abbe_number": null, "onset_of_direct_absorption_at_1_per_μm_eV": 2.59, "onset_above_band_gap_eV": 0.1, "onset_of_direct_absorption_at_10_per_μm_eV": 3.11, "direct_absorption_at_589_nm_per_μm": 0, "efficiency_of_an_ideal_solar_cell_0.5_μm_thick_by_direct_absorption_percent": 10.1}, "structure": {"cell": {"a": 6.498, "b": 6.508, "c": 7.081, "alpha": 88.58, "beta": 112.66, "gamma": 120.31}, "sites": [["V", "2i", 0.1347, 0.3681, 0.0013], ["S", "2i", 0.1455, 0.5602, 0.297], ["S", "2i", 0.2012, 0.7363, 0.883], ["Br", "2i", 0.2397, 0.0829, 0.2343], ["Br", "2i", 0.3453, 0.3282, 0.7662]], "relaxed_in": "r²SCAN+rVV10", "starting_structure": "a calculated one, made by putting other elements into a structure from the Materials Project or the Crystallography Open Database and relaxing it with the learned potential PET-OMat"}, "ground_state": {"method": "r²SCAN+rVV10", "program": "dft", "energy_above_hull_meV_per_atom": 26, "magnetic_order": "antiferromagnetic"}, "notes_on_the_results": {"notes": ["Every transition is moved up by 1.07 eV, which makes the least direct gap 2.58 eV, as in HSE06. The band gap in HSE06 is 2.50 eV, and without phonons nothing is absorbed between the two.", "The transition across r²SCAN+rVV10's least direct gap, at the zone-boundary point k = (0.5, 0, −0.5), is forbidden or nearly so: its Kane energy 2|p|²/m is under 0.01 eV. The first transition at that point whose mean Kane energy is 1 eV or more lies 2.73 eV higher.", "The polarisations' onsets lie close together: their spread, from where one reaches 1 per μm to where all do, is 0.05 eV.", "Up to 10 eV, the mean ε₂, smoothed by 0.1 eV, has a peak of 9.7 at 4.6 eV.", "The mean index rises by 0.2491 from 656 to 486 nm, for an Abbe number of 6.6, which doesn't count, since the crystal absorbs at or near those wavelengths.", "Sunlight (AM1.5G) offers 6.2 mA/cm² above the band gap of 2.50 eV, of which a film 500 nm thick on a mirror, with no reflection at its front, absorbs 5.0 by direct transitions. With only the radiative loss of a perfect absorber with that gap, a film's efficiency would be 10.1%."]}, "run_times": {"this_property": ["HSE06 single point with band energies (10 atoms, 48 k-points, bands at 7 k-points, spin-polarised): 58 s on 16 vCPUs (Intel Xeon 6975P-C).", "r²SCAN+rVV10 single point with independent-particle optics (10 atoms, 180 k-points, 93 bands, k·p interpolation between the k-points, spin-polarised): 49 s on 16 vCPUs (AMD EPYC).", "r²SCAN+rVV10 single point with independent-particle optics (10 atoms, 180 k-points, 1 k-point for the optics, 28 empty bands, spin-polarised): 2.2 min on 16 vCPUs (Intel Xeon).", "Together these used 64 vCPU-minutes."]}}